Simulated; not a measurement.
{"formula": "MgCuP", "space_group": "P4/nmm", "property": "effective masses", "method": {"name": "r²SCAN without spin–orbit coupling or phonons, as the bare bands' conductivity masses, averaged over each edge's carriers at 300 K", "program": "The DFT code and BoltzTraP2 26.3.1", "known_error": "In our tests against HSE06 with spin–orbit coupling, r²SCAN's mean masses were 8% off for the electrons of 12 semiconductors and 13% off for the holes of nine, which were mostly too light."}, "notes": ["A carrier's mass is the harmonic mean over directions.", "The distance to the next band is the least at one k-point, among the states within 0.1 eV of the edge.", "Spin–orbit coupling splits a degenerate valence top, and can make the holes' density-of-states mass lighter.", "Coordinates of k are in the reciprocal axes of the conventional cell."], "caution": "The crystal's structure or ground state is in some doubt; see the notes after the results.", "structure": {"origin_choice": 2, "cell": {"a": 3.827, "c": 6.129}, "sites": [["Mg", "2c", 0.25, 0.25, 0.3325], ["Cu", "2a", 0.75, 0.25, 0], ["P", "2c", 0.25, 0.25, 0.7529]], "relaxed_in": "r²SCAN", "starting_structure": "a calculated one from the Alexandria database"}, "values": {"electron_mass_mₑ": 0.49, "electron_masses_by_direction_mₑ": {"in the ab plane": 0.43, "along c": 0.69}, "electron_density_of_states_mass_mₑ": 1.3, "effective_density_of_conduction_states_at_300_K_per_cm3": 3.8e+19, "conduction_bottom_at": "near k = (0.45, 0.45, 0)", "distance_to_the_next_conduction_band_eV": 0.0, "hole_mass_mₑ": 0.28, "hole_masses_by_direction_mₑ": {"in the ab plane": 0.23, "along c": 0.45}, "hole_density_of_states_mass_mₑ": 1.0, "effective_density_of_valence_states_at_300_K_per_cm3": 2.5e+19, "valence_top_at": "Γ", "distance_to_the_next_valence_band_eV": 0.0}, "ground_state": {"method": "r²SCAN", "program": "dft", "energy_above_hull_meV_per_atom": 19, "magnetic_order": "none"}, "notes_on_the_results": {"notes": ["Two bands meet at the valence top.", "The remaining notes are on the crystal's structure and ground state.", "The crystal lies 19 meV per atom above another structure of this formula, one from the Materials Project in space group Pnma.", "In r²SCAN, a gap as narrow as this crystal's is often half the real one, or less."]}, "run_times": {"this_property": ["r²SCAN single point with band energies, 7 runs (6 atoms, 256 k-points): from 5 s (bands at 1 k-point) to 27 s (bands at 280 k-points) on 4 vCPUs, summing to 1.9 min.", "BoltzTraP2, band interpolation and Boltzmann transport (6 atoms, 6 bands, 819 irreducible k-points): 38 s on 4 vCPUs (AMD EPYC).", "Together these used 10 vCPU-minutes."]}}